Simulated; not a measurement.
{"formula": "KSi2P3", "space_group": "C2/c", "property": "point defect", "of": {"defect": "As on Si's site", "site": ["Si", "8f", 0.2191, 0.4376, 0.6265]}, "method": {"name": "DD-RSH-CAM supercell at one k-point, with the atoms held where r²SCAN left them after a search in PBEsol, and corrected for its size", "program": "VASP 6.6.1, with our DFT code for the band gap and the permittivities, and pydefect 0.10.1 for the correction", "known_error": "Seventeen donors' levels were 0.19 eV from measured ones on average, but the six deeper than 0.1 eV were 0.4 off and the worst 1.7."}, "notes": ["Only the nearest neighbours are listed, so longer bonds may be left out.", "The remaining notes are on the crystal's structure and ground state.", "The gap in r²SCAN is typically 20 to 30% too narrow, by our tests."], "structure": {"cell": {"a": 10.17, "b": 10.169, "c": 21.15, "beta": 96.91}, "sites": [["K", "8f", 0.0791, 0.1877, 0.0678], ["K", "8f", 0.1703, 0.4371, 0.432], ["Si", "4e", 0, 0.0605, 0.25], ["Si", "4e", 0, 0.5643, 0.25], ["Si", "8f", 0.0311, 0.1876, 0.874], ["Si", "8f", 0.2191, 0.4376, 0.6265], ["Si", "8f", 0.2481, 0.1876, 0.75], ["P", "8f", 0.0786, 0.3129, 0.5637], ["P", "8f", 0.1019, 0.4306, 0.185], ["P", "8f", 0.1155, 0.0554, 0.6838], ["P", "8f", 0.1345, 0.1942, 0.3151], ["P", "8f", 0.1487, 0.3197, 0.8162], ["P", "8f", 0.1719, 0.0624, 0.9364]], "relaxed_in": "r²SCAN", "starting_structure": "a measured one from the Crystallography Open Database"}, "values": {"host_band_gap_eV": 1.9, "stable_charges": [1, 0], "transition_levels": [{"charges": "+1/0", "above_valence_band_eV": 1.6, "below_conduction_band_eV": 0.3}]}, "ground_state": {"method": "r²SCAN", "program": "our DFT code", "energy_above_hull_meV_per_atom": 0, "magnetic_order": "none"}, "notes_on_the_results": {"notes": ["Charges from +1 to −1 were calculated, in a supercell of 96 atoms whose images lie 10.2 Å apart. There, at one mean-value k-point, away from Γ, VASP relaxed twelve defect structures with PBEsol, and then, with r²SCAN, the best at each charge that the defect held. A relaxation stops, often at its first step in the second functional, once it is predicted to gain under 4 meV more in the first or 8 meV in the second, and that gain is counted. One that runs out of steps may have up to 50 meV left. The size correction (after Kumagai and Oba) uses a static permittivity of 8.9 to 11.3 by axis. Of three sites it is on the one that is lowest at a charge of +1, by 0.11 and 0.13 eV in PBEsol. Its other charges were started only there, and on another site its levels may differ. Of the five sites that Si has, only three were calculated.", "VASP then ran DD-RSH-CAM on three of the defect's structures and on the perfect cell, with the atoms held. Those are the states that were stable in r²SCAN or might become so, and the hybrid hasn't tested any other charge. The valence-band top is the perfect cell's highest level, moved by r²SCAN's step from its k-point to the true top, and the gap of 1.9 eV is DD-RSH-CAM's by our DFT code. DD-RSH-CAM's share of exact exchange falls from 100% at short range to 14% at long range, which is the inverse of the crystal's electronic permittivity, and is half way between at 0.4 Å.", "As the Fermi level rises through the gap, the defect's charge goes from +1 to 0. (+1/0) lies 1.60 eV above the valence-band top and 0.30 eV below the conduction-band bottom. No negative state was found to be stable in the gap (though the crossing (0/−1) lies only 0.17 eV inside the conduction band).", "Counting from the valence-band top, the study from r²SCAN's energies, in HSE06's gap of 1.7 eV, has (+1/0) at 1.39 eV. That puts (+1/0) 0.29 eV below HSE06's conduction-band bottom.", "At a charge of +1, it has 4 P at 2.28 to 2.34 Å, where Si had 4 P at 2.23 to 2.26 Å. At a charge of 0, with one unpaired electron and 52% of the atoms' spin on one As, four P and one Si, it has 4 P at 2.30 to 2.36 Å, where Si had 4 P at 2.23 to 2.26 Å."]}, "run_times": {"this_property": ["Our DFT code, r²SCAN DFPT permittivity and Born charges with their ground state (48 atoms, 24 k-points, further k-points of its own for the field's response): 2.4 min on 16 vCPUs (AMD EPYC).", "Our DFT code, RPA@r²SCAN dielectric matrix at one q-point with its ground state (48 atoms, 2 k-points, 4,529 empty bands, 100 eV screening cutoff): 10 min on 16 vCPUs (AMD EPYC).", "Our DFT code, DD-RSH-CAM single point (48 atoms, 9 k-points): 2.7 min on 32 vCPUs (AMD EPYC).", "Our DFT code, DD-RSH-CAM's screened stand-in single point with band energies (48 atoms, 9 k-points, bands at 1 k-point): 3.4 min on 32 vCPUs (Intel Xeon).", "Our DFT code, r²SCAN single point (48 atoms, 15 k-points): 9 s on 16 vCPUs (AMD EPYC).", "Our DFT code, HSE06 single point with band energies (48 atoms, 9 k-points, bands at 1 k-point): 3.2 min on 32 vCPUs (Intel Xeon).", "Our DFT code, r²SCAN single point with band energies (48 atoms, 18 k-points, bands at 4 k-points): 28 s on 4 vCPUs (Intel Xeon 6975P-C).", "Our DFT code, r²SCAN DFPT Γ-point phonons, permittivity and Born charges with their ground state (48 atoms, 24 k-points, further k-points of its own for the field's response): 5.1 min on 16 vCPUs (AMD EPYC).", "pydefect, finite-size charge corrections, 21 runs: 2 to 6 s each on 4 vCPUs, summing to 55 s.", "Its runs, timed or not, include those on the perfect crystal, and the semilocal search for the defect's structures."]}}